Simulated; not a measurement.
{"film": "ZrAl3", "face": "D0₂₃-ZrAl₃(110)", "precursor": "Zr(N(CH3)2)3Cp", "co_reactants": ["AlH3(N(CH3)3)"], "abbreviations": {"CpH": "cyclopentadiene, C5H6", "Cp": "cyclopentadienyl, C5H5"}, "about": "A calculated cycle of thermal atomic layer deposition (ALD), in growth on one face of the film itself, so it says nothing of nucleation on another material. Its values are calculated, and use a measurement only where they say so. The precursor and the process may never have been tried, and volatility wasn't calculated. * marks an adsorbed species, (g) a gas and (s) a solid. Formulas show which atoms are joined, and no multiple bonds.", "caveat": "In rev-vdW-DF2's tests of this slab with Cl, CO and an adatom, a finer k-mesh than the energies' moved an energy of adsorption by up to 0.03 eV (1.9%), a wider cell (where the site was the same) by 0.01 eV (0.7%), and more held layers by 0.05 eV (3.6%), where the percentages are of those energies' mean size. The film is taken to be this form of the crystal, though it may grow in another, or be amorphous.", "series": ["Thermal ALD on D0₂₃-ZrAl₃(110) with AlH3(N(CH3)3), in which the metal's precursor changes", "Thermal ALD on D0₂₃-ZrAl₃(110) from Zr(N(CH3)2)3Cp, in which the co-reactant changes", "Thermal ALD from Zr(N(CH3)2)3Cp and AlH3(N(CH3)3), in which the film or its face changes"], "conditions": "Zr(N(CH3)2)3Cp at 10 Pa for 2 s, then AlH3(N(CH3)3) at 100 Pa for 10 s, each followed by 5 s in vacuum.", "method": {"slab": "The slab was cut from the crystal at rev-vdW-DF2's lattice (a = 4.007, c = 17.296 Å), and is 8.6 Å thick, with its lowest 57% of atoms held and Al outermost. In rev-vdW-DF2 it had the lowest surface energy of 26 endings of 5 low-index faces that aren't polar, each in its smallest cell, at chemical potentials midway between those of the film's equilibria with its two neighbouring solids.", "dft": "Plane-wave PAW DFT in our DFT code. Each adsorbed fragment and each step was calculated alone on a slab about 11 to 14 Å wide. Learned potentials proposed poses and paths, and rev-vdW-DF2 gave the structures and the adsorbates' harmonic vibrations. r²SCAN+rVV10, optB88-vdW and RPBE are single points on those. optB88-vdW is close kin to rev-vdW-DF2, so their agreement shows little. RPBE has no dispersion, and can leave a molecule unbound on those structures, which acts as a false barrier to its landing, so its kinetics means little for bulky precursors.", "network": "The steps were listed by rule: the loss of each ligand, the scissions of small fragments, chosen transfers of H and of ligands, and the ways to volatile products. A step outside that list may be faster. A metal complex or silane that any of our cycles doses is taken only in the pose in which it lands, even where a step makes it on the face. Some have a form that is lower by 0.2 to about 2 eV, so such a step can be far too slow. A larger ligand breaks down only by the one or two routes that a rough search with the learned potential PET-MAD found easiest, and takes H in one order. That choice matters: for one Ru precursor, adding other cycles' carbon fragments cut the growth 7 to 600 times, and the precursor's own deposition thousands of times. The co-reactant by itself runs on all this cycle's steps, which depend on the precursor's ligands, so its own deposit, and whether growth counts as self-limited, can differ greatly between cycles on one face.", "rates": "Harmonic transition-state theory, on the adsorbates' own modes less a saddle's lowest, with those under 50 cm⁻¹ raised to that, and ideal gases with their full entropy. There's no tunnelling, and equivalent paths count once. Diffusion and a molecule's landing in its adsorbed state are assumed to have no barrier. An atom joins or leaves a solid, with no barrier, as a bare adatom. On a flat face a lone one usually lies well above the solid, so the last ligand may leave more easily at a real step or island. A metal atom can also do so with one of the face's O, as at a kink, and in a further run with one halogen. Either can give etching, which may or may not be real. Where DFT's layers of a compound film's own elements, or of Al or Zn, gather into islands, atoms also pass straight between those and the solids, which can speed etching as well as growth, though a step's values are a lone adatom's. Other atoms first have to leave theirs.", "simulation": "Our own mean-field rate equations, with 15 sites a nm² and nothing fitted to measurements, ran from the clean face for up to 100 cycles. Residues can go on building up for thousands, so even a growth that isn't marked as still changing may later fall, or stop. By-products never return, one with a metal, Si or B but no C or H leaves no faster than its vapour pressure in that functional allows (where it isn't also a reactant, and the calculated solids and 100 Pa of O2 can make it up; RPBE's is often many powers of ten above the others', and can give false etching), and the face keeps its structure. In a cycle, residues stay on top and block the face, and a solid that their chemical potentials favour is only noted. The precursor was also run by itself, on the steps that all its cycles on this face share, and once more with its metal's carbides, nitrides, oxides and phosphides free to grow and one atomic layer of the film within reach. Any carbon of its own can also become graphite, with no barrier, in a third such run, and in no other. In those three its own O, and its N except on a nitride, are crowded as its other fragments are. No other solid has a surface of its own, so the model can miss the growth of an oxide that ends a real window. The cycles ended sooner only where they repeated exactly, or were very slow to integrate. Any others are marked as still changing if their deposit varied by over 5% plus 0.005 atoms a nm² in the last 30, unless they swing. A swing's mean can depend on the time steps. The metal and each calculated compound of the film's two elements can grow, with no barrier to nucleation or to mixing, though a bare metal atom reaches a compound only through its pure solid, and one atomic layer of the earlier film can react in each cycle, or in the whole of a reactant's run by itself. Many windows rest on that depth. Bare foreign adatoms that are under 1e-20 a site name no solid, unless the face also holds islands of them, or bare carbon chains.", "crowding": "A fragment's binding weakens as in DFT's layers of it, or of one with the same two or more atoms other than H, and steeply beyond the densest, which a small cell can make too sharp for a large ligand. Any other, and NH3, is raised by the layer's spreading pressure times its van der Waals footprint, and if it's volatile by at most its binding. Any attraction in DFT's layers is left out, unless single atoms gather into islands. A gas with a calculated vapour pressure counts as volatile above 1e-4 Pa, a sharp switch that can itself start or stop the growth. Only this cycle's own layers lend their curves, so another cycle on this face may crowd the same fragment differently. A molecule that may lie on top of the layer takes almost no room, so one that evaporates slowly can pile up past a layer. A metal complex's saddle is raised as its reactants are, and any other by the mean of its two sides. There are no hydrogen bonds between unlike species, so NH3 and H2O are hindered too much. In 5678 of our rev-vdW-DF2 calculations of a fragment or a saddle in a layer of another, made after this rule was chosen, the mean rise was 0.52 eV, and 0.80 eV by this rule, whose mean error was 0.50 eV (77% of the rises' mean size). 40% of those layers were of O, CO, Cl or F, and 75% on pure metals. A full layer can jam, since a step's products need their whole size in it, which can give a false lack of growth. Growth can be very sensitive to those sizes: making one residue 7% smaller cut one cycle's a hundredfold, and giving fragments that differ only in H their own sizes, in place of one, moved some onsets by over 200 K, in several functionals alike. The model also assumes that H crowds only H, that bare metal atoms crowd only each other, that a co-reactant's own O, N, halogen, Si, B, Al or Zn species crowd only each other (but for O beside a halide or oxide precursor), and that all the rest crowd each other. In DFT's layers those groups do crowd each other. The assumption stands in for a real layer's defects and for reactions on top of it, so the groups' amounts can add up to more than a real face holds. One further run has a single group. Where a layer was calculated in two cells, and its lone fragment binds more strongly in the wider one than in the narrower, that gain is left out, as is any smaller repulsion. Once off its Al, the alane's amine is crowded with the precursor's residues, on its own layer's curve, but is raised by at most its binding."}, "checks_against_measurements": ["This model missed our pass mark against published processes (70% of each outcome right, and temperatures within 50 K, better than guessing their median and 75% in order). So did an earlier version, whose cases guided its changes. It ran at its own doses, on flat faces, and is fitted to no case, but wasn't built blind to any. Growth counted, self-limited or not, at any temperature that the paper tried, unless one foreign solid stayed favoured. The figures are rev-vdW-DF2's. Its new cases are too few for a pass. Of 6 processes that grew the metal, it grew it in 3, but all of those are just old cases with one more dose. In 6 that grew an oxide or a nitride, it grew no metal, but nothing else either. For 7 precursors, its temperatures of decomposition were a mean 219 K from the published ones (42% of the absolute temperature; +162 K with its sign), or 120 K (23%; +40 K) if their carbon can become graphite, against 85 K for guessing their median. Many of the published ones are only upper bounds, and one is disputed. On the old cases, which are no test of the changes, it grew the metal in 19 of the 24 that did (RPBE in 4, and rev-vdW-DF2 in 2 if every adsorbate crowds every other), and wrongly in 3 of the 11 that didn't. It was off by 78 K (16%; +58 K) in 18 lowest reported temperatures of growth, against 47 K for guessing, and by 267 K (50%; +255 K) in 8 of decomposition, or 126 K (24%; +37 K) with graphite, against 86 K. Temperatures outside 50 to 650 °C count as those ends, and without graphite 9 of the 15 precursors didn't decompose below 650 °C. Most of the processes that grew the metal burn the ligands of Ru, Rh or Ir, and none confirms the model's growth from a chloride, or of a silicide or an aluminide.", "The model also missed our pass mark on published processes for Co, Cu, Ni, Pt, W and four nitrides, with no silicide or aluminide among them. They were listed beforehand, but the model was then changed after runs on closely related cycles, and a few weren't calculated. In rev-vdW-DF2 it grew the metal in 13 of 15 that did (7 if every adsorbate crowds every other, and 4 in RPBE), though two of those were only a Cu precursor's own decomposition. The count stayed at 13 until more of nitrogen's steps were added, which made it 14, but that came after these results had been seen, so the gain is no test. It grew the metal in just 2 of 12 more that had been set aside as poorer tests. It grew a conducting nitride in 2 of 10 that did, and only from 450 °C. Of 28 that gave an oxide, another nitride or nothing, it wrongly grew the conductor in 11 (4 with that crowding), and nothing in 14. With O₂ or O₃ as the only co-reactant, all 12 processes of Co, Cu, Ni and W really gave oxides, but it gave the metal in 7. It was off by a mean 122 K (23% of the absolute temperature; +89 K with its sign) in 11 lowest reported temperatures of growth, most of all on the nitrides, against 79 K for guessing their median. In 11 temperatures of decomposition, many only bounds and none on Cu or Ni, it was off by 264 K (51%; +264 K), or 135 K (26%; +84 K) with graphite, against 66 K. Those figures count as 650 °C the 2 that didn't grow below that, and the 7 that didn't decompose (1 with graphite).", "Against the tabulated enthalpies of 26 whole reactions of 12 precursors (halides, carbonyls and RuO₄), for each molecule of precursor, the mean absolute error was 1.57 eV (47% of the mean size) in rev-vdW-DF2, 1.59 (47%) in r²SCAN+rVV10, 1.94 (57%) in optB88-vdW and 1.76 (52%) in RPBE. Every one was too far uphill in every method, so the methods' spread doesn't show this error. VASP repeated three of them in all but RPBE, and was a further 0.05 to 0.36 eV uphill (2% to 13% of the error). In rev-vdW-DF2, 93 differences between them of over 0.3 eV (5.1 on average) were 15% off, and 95% had the right sign. So rev-vdW-DF2 missed our pass mark (0.5 eV and 15%). For 3 that burn two precursors' ligands, the mean absolute error was 5.53 eV (8.9% of the mean size) in rev-vdW-DF2, 4.46 (7.1%) in r²SCAN+rVV10, 5.67 (9.1%) in optB88-vdW and 4.88 (7.8%) in RPBE. So rev-vdW-DF2 missed our pass mark (the same).", "Against 15 barriers of small molecules on Ru, Rh, Ir and NiAl, derived from measurements (three are those of functionals that match molecular beams, one of them RPBE), the mean absolute error was 0.41 eV (46% of the mean size) in rev-vdW-DF2, 0.50 (55%) in r²SCAN+rVV10, 0.35 (39%) in optB88-vdW and 0.16 (18%) in RPBE. On average rev-vdW-DF2 put the 7 from the gas 0.56 eV (77%) too low, the 5 splittings on the surface 0.29 eV (31%) too low and the 3 recombinations 0.28 eV (22%) too high. In rev-vdW-DF2, 29 differences between them of over 0.2 eV (0.87 on average) were 58% off, and 86% had the right sign. So rev-vdW-DF2 missed our pass mark (0.2 eV and 25%, with differences under 50% off and 85% right in sign). RPBE met it. Trends between faces are barely tested. No measured case had a halogen, a precursor or a large ligand, or was on Mo or a silicide.", "Against 9 binding energies of H, O and small molecules on Ru, Rh and Ir, derived from measurements, the mean absolute error was 0.33 eV (29% of the mean size) in rev-vdW-DF2, 0.49 (43%) in r²SCAN+rVV10, 0.33 (29%) in optB88-vdW and 0.29 (25%) in RPBE. In rev-vdW-DF2, all of them were too strong. RPBE's error is mostly that of NH₃ and two alkanes, which it binds too weakly or not at all. In rev-vdW-DF2, 7 differences between them of over 0.2 eV (0.61 on average) were 25% off, and 100% had the right sign. So rev-vdW-DF2 missed our pass mark (0.2 eV and 25%, with differences under 50% off and 85% right in sign). Trends between faces are barely tested. No measured case had a halogen, a precursor or a large ligand, or was on Mo or a compound."], "this_network": {"fragments": 85, "steps": {"with a saddle": 127, "with no saddle on their lowest proposed path": 1, "with an estimated top": 3}, "layers": 17}, "how_steps_are_given": "Each functional's list is the reaction energy and the barrier (electronic, in eV), and log10 of the rate constant per second at 200, 300 and 400 °C. All are for the bare face, and count from reactants that lie apart, so crowding changes them. A rate is the constant times each reactant's coverage, and a landing's is for one site at its dose's pressure. The bonds and the prefactor are rev-vdW-DF2's, and the prefactor goes with the electronic barrier at 300 °C. The lists of fastest steps rank only scissions, chosen transfers and desorption, and not additions or most other reverse steps, which may be faster.", "cycle": {"simulation": "rev-vdW-DF2's at 350 °C", "outcome": "the cycles deposit an excess of the co-reactant's metal; the co-reactant by itself, from the clean face, goes on depositing its own metal", "route": "A closed route for one unit of film, which doesn't run at any useful rate. It's pieced together from the commonest steps in any of that simulation's cycles, with a preference for taking up a co-reactant and for ordinary by-products.", "net": {"reaction": "Zr(N(CH3)2)3Cp(g) + 4 AlH3(N(CH3)3)(g) → ZrAl3(s) + AlCp(g) + 4 N(CH3)3(g) + 3 CH3NCH2(g) + 15/2 H2(g)", "electronic energy, and free energy at 200, 300 and 400 °C with each gas at 1 bar, in eV": {"rev-vdW-DF2": [4.99, -2.24, -3.58, -4.93], "r²SCAN+rVV10": [5.78, -1.46, -2.79, -4.14], "optB88-vdW": [5.84, -1.39, -2.73, -4.08], "RPBE": [3.02, -4.21, -5.55, -6.9]}, "agreement": "The functionals agree on the sign at 300 °C, where they differ by up to 2.82 eV, or 77% of its mean size."}, "doses": [{"dose": "Zr(N(CH3)2)3Cp", "sum": "Zr(N(CH3)2)3Cp(g) + 3 Al* → ZrAl3(s) + cyclo[CCCHCHCH]* + 3 CH3NCH2(g) + 5/2 H2(g)", "steps": [{"step": "Zr(N(CH3)2)3Cp(g) → Zr(N(CH3)2)3(Cp)*", "rev-vdW-DF2": [-1.64, 0.0, 3.7, 3.6, 3.6], "r²SCAN+rVV10": [-1.84, 0.0, 3.7, 3.6, 3.6], "optB88-vdW": [-1.74, 0.0, 3.7, 3.6, 3.6], "RPBE": [0.44, 0.44, -10.4, -9.4, -8.6]}, {"step": "Zr(N(CH3)2)3(Cp)* → Zr(N(CH3)2)2(Cp)* + N(CH3)2*", "rev-vdW-DF2": [-2.13, 0.16, 9.8, 10.1, 10.3], "r²SCAN+rVV10": [-2.2, 0.2, 9.3, 9.8, 10.0], "optB88-vdW": [-2.02, 0.19, 9.5, 9.9, 10.1], "RPBE": [-1.95, 0.51, 6.1, 7.1, 7.8], "bonds_at_the_saddle": "Zr–N 2.94 Å", "log10_prefactor": 11.5}, {"step": "Zr(N(CH3)2)2(Cp)* → Zr(N(CH3)2)(Cp)* + N(CH3)2*", "rev-vdW-DF2": [-0.78, 0.81, 5.6, 7.0, 8.1], "r²SCAN+rVV10": [-0.81, 0.94, 4.2, 5.9, 7.1], "optB88-vdW": [-0.74, 0.8, 5.7, 7.2, 8.2], "RPBE": [-1.02, 0.66, 7.1, 8.3, 9.1], "bonds_at_the_saddle": "Zr–N 3.86 Å", "log10_prefactor": 14.2}, {"step": "Zr(N(CH3)2)(Cp)* → Zr(Cp)* + N(CH3)2*", "rev-vdW-DF2": [-0.37, 1.02, 2.5, 4.4, 5.7], "r²SCAN+rVV10": [-0.36, 1.15, 1.1, 3.2, 4.7], "optB88-vdW": [-0.36, 0.99, 2.9, 4.6, 5.9], "RPBE": [-0.59, 0.81, 4.7, 6.2, 7.2], "bonds_at_the_saddle": "Zr–N 3.70 Å", "log10_prefactor": 13.3}, {"step": "Zr(Cp)* → Zr(cyclo[CCHCHCHCH])* + H*", "rev-vdW-DF2": [0.56, 1.76, -4.6, -1.7, 0.4], "r²SCAN+rVV10": [0.59, 1.84, -5.6, -2.5, -0.3], "optB88-vdW": [0.58, 1.83, -5.4, -2.3, -0.1], "RPBE": [0.76, 1.98, -7.0, -3.6, -1.2], "bonds_at_the_saddle": "C–H 1.61 Å", "log10_prefactor": 13.8}, {"step": "Zr(cyclo[CCHCHCHCH])* → Zr* + cyclo[CCHCHCHCH]*", "rev-vdW-DF2": [1.69, 2.29, -10.9, -6.7, -3.7], "r²SCAN+rVV10": [1.77, 2.48, -12.9, -8.3, -5.1], "optB88-vdW": [1.63, 2.25, -10.5, -6.3, -3.4], "RPBE": [1.57, 2.3, -10.9, -6.7, -3.8], "bonds_at_the_saddle": "Zr–C 3.70 Å", "log10_prefactor": 13.5}, {"step": "cyclo[CCHCHCHCH]* → cyclo[CCCHCHCH]* + H*", "rev-vdW-DF2": [-0.02, 0.97, 3.9, 5.4, 6.5], "r²SCAN+rVV10": [-0.03, 0.94, 4.2, 5.6, 6.7], "optB88-vdW": [0.04, 1.06, 2.9, 4.6, 5.8], "RPBE": [0.32, 1.26, 0.8, 2.8, 4.3], "bonds_at_the_saddle": "C–H 1.59 Å", "log10_prefactor": 14.0}, {"step": "N(CH3)2* → CH3NCH2* + H*", "times": "3", "rev-vdW-DF2": [0.98, 1.55, -1.7, 1.0, 2.8], "r²SCAN+rVV10": [1.07, 1.67, -3.0, -0.1, 1.9], "optB88-vdW": [0.95, 1.49, -1.1, 1.4, 3.3], "RPBE": [1.18, 1.46, -0.7, 1.8, 3.5], "bonds_at_the_saddle": "C–H 2.05 Å", "log10_prefactor": 14.6}, {"step": "CH3NCH2* → CH3NCH2(g)", "times": "3", "rev-vdW-DF2": [1.59, 1.59, 1.7, 4.6, 6.5], "r²SCAN+rVV10": [1.68, 1.68, 0.8, 3.8, 5.9], "optB88-vdW": [1.64, 1.64, 1.2, 4.1, 6.2], "RPBE": [0.67, 0.67, 11.6, 12.7, 13.1], "log10_prefactor": 18.6}, {"step": "2 H* → H2*", "times": "5/2", "note": "Its top is the highest of several saddles.", "rev-vdW-DF2": [0.5, 1.0, 2.9, 4.7, 6.0], "r²SCAN+rVV10": [0.6, 1.1, 1.8, 3.8, 5.2], "optB88-vdW": [0.48, 1.07, 2.1, 4.1, 5.5], "RPBE": [0.38, 1.03, 2.6, 4.5, 5.8], "bonds_at_the_saddle": "H–H 1.08 Å", "log10_prefactor": 13.5}, {"step": "H2* → H2(g)", "times": "5/2", "rev-vdW-DF2": [0.06, 0.06, 11.4, 11.4, 11.3], "r²SCAN+rVV10": [0.05, 0.05, 11.5, 11.4, 11.4], "optB88-vdW": [0.07, 0.07, 11.3, 11.3, 11.2], "RPBE": [-0.01, 0.0, 12.1, 11.9, 11.8], "log10_prefactor": 11.9}, {"step": "Zr* → Zr(s)", "reaction_energy_eV": {"rev-vdW-DF2": -0.55, "r²SCAN+rVV10": -0.43, "optB88-vdW": -0.56, "RPBE": -0.34}}, {"step": "1/3 Zr(s) + Al* → 1/3 ZrAl3(s)", "times": "3", "reaction_energy_eV": {"rev-vdW-DF2": -0.68, "r²SCAN+rVV10": -0.76, "optB88-vdW": -0.66, "RPBE": -0.64}}]}, {"dose": "AlH3(N(CH3)3)", "sum": "4 AlH3(N(CH3)3)(g) + cyclo[CCCHCHCH]* → AlCp(g) + 3 Al* + 4 N(CH3)3(g) + 5 H2(g)", "steps": [{"step": "AlH3(N(CH3)3)(g) → AlH3(N(CH3)3)*", "times": "4", "rev-vdW-DF2": [-1.72, 0.0, 4.9, 4.9, 4.9], "r²SCAN+rVV10": [-1.93, 0.0, 4.9, 4.9, 4.9], "optB88-vdW": [-1.66, 0.0, 4.9, 4.9, 4.9], "RPBE": [-0.9, 0.0, 4.9, 4.9, 4.9]}, {"step": "AlH3(N(CH3)3)* → AlH2(N(CH3)3)* + H*", "times": "4", "note": "Its top isn't a converged saddle, but is held where a learned potential's was.", "rev-vdW-DF2": [-0.1, 0.07, 12.0, 12.1, 12.2], "r²SCAN+rVV10": [-0.12, 0.08, 11.9, 12.0, 12.1], "optB88-vdW": [-0.06, 0.08, 11.9, 12.0, 12.1], "RPBE": [-0.13, 0.06, 12.1, 12.2, 12.3], "log10_prefactor": 12.7}, {"step": "AlH2(N(CH3)3)* → AlH(N(CH3)3)* + H*", "times": "3", "rev-vdW-DF2": [0.16, 0.36, 10.0, 10.7, 11.1], "r²SCAN+rVV10": [0.2, 0.43, 9.2, 10.0, 10.5], "optB88-vdW": [0.18, 0.37, 9.9, 10.5, 11.0], "RPBE": [0.14, 0.36, 10.0, 10.7, 11.1], "bonds_at_the_saddle": "Al–H 3.24 Å", "log10_prefactor": 13.8}, {"step": "AlH2(N(CH3)3)* → AlH2* + N(CH3)3*", "rev-vdW-DF2": [0.06, 0.63, 6.7, 7.9, 8.7], "r²SCAN+rVV10": [0.12, 0.77, 5.3, 6.7, 7.7], "optB88-vdW": [0.05, 0.6, 7.1, 8.2, 9.0], "RPBE": [0.08, 0.53, 7.9, 8.9, 9.6], "bonds_at_the_saddle": "Al–N 3.02 Å", "log10_prefactor": 13.5}, {"step": "AlH(N(CH3)3)* → Al(N(CH3)3)* + H*", "times": "3", "rev-vdW-DF2": [0.05, 0.37, 9.1, 9.8, 10.3], "r²SCAN+rVV10": [-0.02, 0.41, 8.6, 9.4, 9.9], "optB88-vdW": [0.08, 0.36, 9.2, 9.9, 10.4], "RPBE": [-0.07, 0.34, 9.4, 10.1, 10.5], "bonds_at_the_saddle": "Al–H 2.85 Å", "log10_prefactor": 13.0}, {"step": "Al(N(CH3)3)* → Al* + N(CH3)3*", "times": "3", "rev-vdW-DF2": [-0.34, 0.4, 9.4, 10.1, 10.6], "r²SCAN+rVV10": [-0.28, 0.57, 7.6, 8.6, 9.3], "optB88-vdW": [-0.35, 0.36, 9.8, 10.4, 10.8], "RPBE": [-0.18, 0.33, 10.2, 10.7, 11.1], "bonds_at_the_saddle": "Al–N 3.15 Å", "log10_prefactor": 13.6}, {"step": "N(CH3)3* → N(CH3)3(g)", "times": "4", "rev-vdW-DF2": [1.15, 1.15, 5.4, 7.3, 8.6], "r²SCAN+rVV10": [1.26, 1.26, 4.3, 6.4, 7.8], "optB88-vdW": [1.2, 1.2, 4.9, 6.9, 8.2], "RPBE": [0.39, 0.39, 13.0, 13.1, 13.1], "log10_prefactor": 17.4}, {"step": "AlH2* → AlH* + H*", "rev-vdW-DF2": [0.02, 0.26, 11.1, 11.6, 11.9], "r²SCAN+rVV10": [-0.04, 0.31, 10.6, 11.1, 11.5], "optB88-vdW": [0.05, 0.27, 10.9, 11.4, 11.7], "RPBE": [0.0, 0.27, 11.0, 11.5, 11.8], "bonds_at_the_saddle": "Al–H 3.15 Å", "log10_prefactor": 13.8}, {"step": "cyclo[CCCHCHCH]* + H* → cyclo[CCHCHCHCH]*", "rev-vdW-DF2": [0.02, 1.0, 2.6, 4.5, 5.8], "r²SCAN+rVV10": [0.03, 0.97, 2.9, 4.7, 6.0], "optB88-vdW": [-0.04, 1.03, 2.3, 4.2, 5.6], "RPBE": [-0.32, 0.94, 3.1, 4.9, 6.2], "bonds_at_the_saddle": "C–H 1.59 Å", "log10_prefactor": 13.2}, {"step": "cyclo[CCHCHCHCH]* + H* → (Cp)*", "rev-vdW-DF2": [-0.28, 0.95, 3.2, 4.9, 6.1], "r²SCAN+rVV10": [-0.3, 0.99, 2.8, 4.5, 5.8], "optB88-vdW": [-0.25, 1.07, 1.9, 3.8, 5.2], "RPBE": [-0.3, 1.12, 1.4, 3.4, 4.9], "bonds_at_the_saddle": "C–H 1.67 Å", "log10_prefactor": 13.2}, {"step": "AlH* + (Cp)* → AlH(Cp)*", "rev-vdW-DF2": [-0.21, 0.25, 9.7, 10.1, 10.4], "r²SCAN+rVV10": [-0.18, 0.33, 8.8, 9.4, 9.8], "optB88-vdW": [-0.2, 0.25, 9.6, 10.0, 10.4], "RPBE": [-0.18, 0.31, 9.0, 9.5, 9.9], "bonds_at_the_saddle": "Al–C 2.42 Å", "log10_prefactor": 12.3}, {"step": "AlH(Cp)* → Al(Cp)* + H*", "rev-vdW-DF2": [0.05, 0.19, 11.1, 11.4, 11.7], "r²SCAN+rVV10": [-0.01, 0.16, 11.3, 11.6, 11.8], "optB88-vdW": [0.09, 0.19, 11.1, 11.4, 11.7], "RPBE": [-0.1, 0.09, 12.1, 12.3, 12.4], "bonds_at_the_saddle": "Al–H 2.50 Å", "log10_prefactor": 13.1}, {"step": "Al(Cp)* → AlCp(g)", "rev-vdW-DF2": [1.79, 1.79, -2.1, 1.0, 3.2], "r²SCAN+rVV10": [2.12, 2.12, -5.6, -1.9, 0.7], "optB88-vdW": [1.7, 1.7, -1.2, 1.8, 3.8], "RPBE": [1.19, 1.19, 4.3, 6.3, 7.7], "log10_prefactor": 16.7}, {"step": "2 H* → H2*", "times": "5", "values": "as above"}, {"step": "H2* → H2(g)", "times": "5", "values": "as above"}]}]}, "competing_reactions": {"fastest_steps_of_each_reactant_and_ligand": {"Zr(N(CH3)2)3(Cp)*": [{"step": "Zr(N(CH3)2)3(Cp)* → Zr(N(CH3)2)2(Cp)* + N(CH3)2*", "values": "as above"}, {"step": "Zr(N(CH3)2)3(Cp)* → Zr(N(CH3)2)3Cp(g)", "rev-vdW-DF2": [1.64, 1.64, 5.0, 7.8, 9.8], "r²SCAN+rVV10": [1.84, 1.84, 2.9, 6.1, 8.3], "optB88-vdW": [1.74, 1.74, 4.0, 7.0, 9.0], "RPBE": [-0.44, 0.0, 13.0, 13.1, 13.1], "log10_prefactor": 22.2}, {"step": "Zr(N(CH3)2)3(Cp)* → Zr(CH3NCH2)(N(CH3)2)2(Cp)* + H*", "rev-vdW-DF2": [-0.61, 0.68, 5.8, 6.9, 7.6], "r²SCAN+rVV10": [-0.64, 0.76, 4.9, 6.1, 6.9], "optB88-vdW": [-0.6, 0.73, 5.3, 6.4, 7.2], "RPBE": [-0.22, 1.06, 1.8, 3.5, 4.7], "bonds_at_the_saddle": "C–H 1.54 Å", "log10_prefactor": 12.8}], "AlH3(N(CH3)3)*": [{"step": "AlH3(N(CH3)3)* → AlH2(N(CH3)3)* + H*", "values": "as above"}, {"step": "AlH3(N(CH3)3)* → AlH3* + N(CH3)3*", "rev-vdW-DF2": [-0.21, 0.71, 6.0, 7.2, 8.1], "r²SCAN+rVV10": [-0.21, 0.83, 4.6, 6.1, 7.1], "optB88-vdW": [-0.23, 0.71, 6.0, 7.2, 8.1], "RPBE": [-0.22, 0.58, 7.3, 8.3, 9.0], "bonds_at_the_saddle": "Al–N 3.17 Å", "log10_prefactor": 13.4}, {"step": "AlH3(N(CH3)3)* → AlH3(N(CH3)3)(g)", "rev-vdW-DF2": [1.72, 1.72, -0.4, 2.8, 4.9], "r²SCAN+rVV10": [1.93, 1.93, -2.5, 1.0, 3.4], "optB88-vdW": [1.66, 1.66, 0.4, 3.4, 5.4], "RPBE": [0.9, 0.9, 8.4, 10.0, 11.0], "log10_prefactor": 17.9}], "N(CH3)2*": [{"step": "N(CH3)2* → CH3NCH2* + H*", "values": "as above"}, {"step": "N(CH3)2* → CH3N* + CH3*", "rev-vdW-DF2": [-0.1, 2.13, -7.3, -3.5, -0.8], "r²SCAN+rVV10": [-0.07, 2.31, -9.1, -5.0, -2.1], "optB88-vdW": [-0.21, 2.08, -6.7, -3.0, -0.4], "RPBE": [-0.07, 2.15, -7.4, -3.6, -0.9], "bonds_at_the_saddle": "N–C 2.25 Å", "log10_prefactor": 15.3}], "(Cp)*": [{"step": "(Cp)* → cyclo[CCHCHCHCH]* + H*", "rev-vdW-DF2": [0.28, 1.22, 1.5, 3.5, 4.9], "r²SCAN+rVV10": [0.3, 1.29, 0.8, 2.9, 4.4], "optB88-vdW": [0.25, 1.32, 0.5, 2.7, 4.2], "RPBE": [0.3, 1.41, -0.5, 1.8, 3.4], "bonds_at_the_saddle": "C–H 1.67 Å", "log10_prefactor": 14.2}], "N(CH3)3*": [{"step": "N(CH3)3* → N(CH3)3(g)", "values": "as above"}, {"step": "N(CH3)3* → CH3N(CH2)CH3* + H*", "rev-vdW-DF2": [-0.19, 1.46, -1.1, 1.3, 3.0], "r²SCAN+rVV10": [-0.2, 1.53, -1.9, 0.6, 2.4], "optB88-vdW": [-0.21, 1.51, -1.6, 0.9, 2.7], "RPBE": [-0.05, 1.56, -2.2, 0.4, 2.3], "bonds_at_the_saddle": "C–H 1.52 Å", "log10_prefactor": 14.1}]}, "the_precursor_alone": {"about": "One dose and purge of the precursor on the clean face at 400 °C, in rev-vdW-DF2's simulation.", "gases_given_off_less_taken_up_per_nm2": {"H2(g)": 6.7, "Zr(N(CH3)2)3Cp(g)": -0.93, "CH3NCH2(g)": 0.49, "C2H2(g)": 0.021, "HCN(g)": 0.014}, "left_on_each_nm2": {"N*": 2.3, "C*": 0.79, "Zr(cyclo[CCHCHCHCH])*": 0.6, "C2*": 0.42, "Zr(Cp)*": 0.33, "CCHCHCC*": 0.29}, "one_of_its_routes": "Zr(N(CH3)2)3Cp(g) → Zr(Cp)* + 3 CH3NCH2(g) + 3/2 H2(g)", "steps": [{"step": "Zr(N(CH3)2)3Cp(g) → Zr(N(CH3)2)3(Cp)*", "values": "as above"}, {"step": "Zr(N(CH3)2)3(Cp)* → Zr(N(CH3)2)2(Cp)* + N(CH3)2*", "values": "as above"}, {"step": "Zr(N(CH3)2)2(Cp)* → Zr(N(CH3)2)(Cp)* + N(CH3)2*", "values": "as above"}, {"step": "Zr(N(CH3)2)(Cp)* → Zr(Cp)* + N(CH3)2*", "values": "as above"}, {"step": "N(CH3)2* → CH3NCH2* + H*", "times": "3", "values": "as above"}, {"step": "CH3NCH2* → CH3NCH2(g)", "times": "3", "values": "as above"}, {"step": "2 H* → H2*", "times": "3/2", "values": "as above"}, {"step": "H2* → H2(g)", "times": "3/2", "values": "as above"}]}, "by_thermodynamics": {"about": "Each reactant's most favourable overall reaction by itself or with the film, whatever its rate, among the calculated solids and this network's gases, by rev-vdW-DF2's free energy at 300 °C.", "Zr(N(CH3)2)3Cp": {"reaction": "49/13 ZrAl3(s) + Zr(N(CH3)2)3Cp(g) → 27/13 Al4C3(s) + 3 AlN(s) + 62/13 ZrC(s) + 23/2 H2(g)", "electronic energy, and free energy at 200, 300 and 400 °C with each gas at 1 bar, in eV": {"rev-vdW-DF2": [-9.28, -16.95, -17.99, -19.06], "r²SCAN+rVV10": [-9.88, -17.55, -18.59, -19.66], "optB88-vdW": [-11.22, -18.89, -19.93, -21.0], "RPBE": [-4.07, -11.74, -12.77, -13.85]}, "agreement": "The functionals agree on the sign at 300 °C, where they differ by up to 7.16 eV, or 41% of its mean size."}, "AlH3(N(CH3)3)": {"reaction": "12/13 ZrAl3(s) + AlH3(N(CH3)3)(g) → 9/13 Al4C3(s) + AlN(s) + 12/13 ZrC(s) + 6 H2(g)", "electronic energy, and free energy at 200, 300 and 400 °C with each gas at 1 bar, in eV": {"rev-vdW-DF2": [-2.7, -6.27, -6.79, -7.33], "r²SCAN+rVV10": [-2.85, -6.42, -6.94, -7.49], "optB88-vdW": [-3.21, -6.78, -7.3, -7.84], "RPBE": [-1.3, -4.87, -5.4, -5.94]}, "agreement": "The functionals agree on the sign at 300 °C, where they differ by up to 1.90 eV, or 29% of its mean size."}}, "decomposition_in_the_gas": {"method": "Single points in Gaussian bases in our DFT code, on PBE0-D3(BJ) structures, for the single steps that a search with the learned potential OrbMol-v2 found likeliest. Saddles have transition-state theory's rates, and bonds that break without one a ceiling, from rejoining at every collision. The rates are for 10 Pa of the vapour in 100 Pa of N2, and are forward ones alone, so less is lost where the products rejoin. Surfaces, chains and routes of several steps aren't counted, and can be far faster. Against 5 measured rates of silanes' and aluminium alkyls' eliminations at high pressure, the rates were off by a mean factor of 18.1 in ωB97M-V, 19.8 in PBE0-D3(BJ) and 86.0 in r²SCAN-D4. As free-energy barriers, in ωB97M-V, 8 differences between them of over 0.2 eV (0.68 on average) were 29% off, and 100% had the right sign. So ωB97M-V missed our pass mark (tenfold, with differences under 50% off and 85% right in sign). No transition metal's rate was checked, nor the slowing at low pressure. These rates aren't in the simulation.", "Zr(N(CH3)2)3Cp": {"fastest_at_400_°C": "Zr(N(CH3)2)3Cp → Zr(CH3NCH2)(N(CH3)2)Cp + HN(CH3)2", "log10 of the calculated channels' forward rate per second at 200, 300 and 400 °C": {"ωB97M-V": [-3.5, 0.3, 2.1], "PBE0-D3(BJ)": [-3.2, 0.6, 3.2], "r²SCAN-D4": [-3.8, 0.2, 3.0], "ωB97M(2)": [-3.7, 0.2, 2.3]}}, "AlH3(N(CH3)3)": {"fastest_at_400_°C": "AlH3(N(CH3)3) → AlH3 + N(CH3)3", "log10 of a ceiling on the calculated channels' forward rate per second at 200, 300 and 400 °C": {"ωB97M-V": [2.3, 4.2, 5.3], "PBE0-D3(BJ)": [2.3, 4.2, 5.3], "r²SCAN-D4": [2.0, 4.1, 5.2], "ωB97M(2)": [2.2, 4.2, 5.3], "CCSD(T)": [2.1, 4.1, 5.3]}}}}, "simulated_growth": {"about": "Simulated every 25 °C. Growth is the metal's atoms a nm² in the last cycle, and counts from 0.15. It's unlimited, as in chemical vapour deposition, if it's over 30 or if a dose of the precursor by itself still deposits over a quarter as much after 200 to 1,900 s of it, on the shared steps, which lack any traps or routes that this cycle's add. That deposit may then still be changing, by tenfold or more. What one reactant deposits otherwise is named at about that share, and etching is a net loss of the metal. Such rates assume an endless supply of gas. Self-limited growth needn't be saturated, since the cycle may clear the residues that stop a reactant by itself. A window is where growth is self-limited, the metal's share of the deposit is within 9 at.% of the film's, the precursor doesn't go on depositing with its residues, and no foreign solid is named. One is named only if it's favoured at the end of every dose (in unlimited growth, of the precursor's), among the elements and the incomplete set of compounds, nearly all binary, that were calculated. The face also has to hold over one atom a nm² of each of its foreign elements, even if only in whole ligands, so a solid may be favoured within a window too. Of several, the one that gains most for each of its atoms is named, though another may be more stable. All four functionals put every checked deposition from a halide, a carbonyl or RuO4 too far uphill, by about half of its enthalpy's mean size, so a lack of growth, or etching, may be false even where they agree.", "doubt": "The precursor's carbon has no sink in the model's main runs, so any that stays shuts the face, and limits the growth by assumption. A lack of deposition by the precursor alone, or a window's upper end, is therefore no sign that it's stable. In the other limit, if its carbon can also become graphite with no barrier, which may be too easy, the precursor alone first goes on depositing at 500 °C in rev-vdW-DF2. Only bare C atoms and chains become graphite, so any other fragments can jam the face, and delay that by over 100 K. In rev-vdW-DF2 the equations couldn't be integrated at some temperatures up to 400 °C, which count as giving no growth.", "rev-vdW-DF2": {"outcomes": {"50 to 75 °C": "the cycles deposit an excess of the co-reactant's metal, with solid AlN favoured; the co-reactant by itself, from the clean face, goes on depositing its own metal", "100 to 175 °C": "the cycles deposit an excess of the co-reactant's metal, with solid Al4C3 favoured; the co-reactant by itself, from the clean face, goes on depositing its own metal", "200 °C": "the cycles deposit an excess of the co-reactant's metal; the co-reactant by itself, from the clean face, goes on depositing its own metal", "225 to 250 °C": "the cycles deposit an excess of the co-reactant's metal, with solid AlN favoured; the co-reactant by itself, from the clean face, goes on depositing its own metal", "275 to 350 °C": "the cycles deposit an excess of the co-reactant's metal; the co-reactant by itself, from the clean face, goes on depositing its own metal", "375 to 425 °C": "the equations couldn't be integrated", "450 °C": "the cycles deposit an excess of the co-reactant's metal; the co-reactant by itself, from the clean face, goes on depositing its own metal", "475 °C": "the cycles deposit an excess of the co-reactant's metal, off the film's composition, with solid Al4C3 favoured; the co-reactant by itself, from the clean face, goes on depositing its own metal", "500 to 625 °C": "the cycles deposit an excess of the co-reactant's metal, off the film's composition, with solid AlN favoured; the co-reactant by itself, from the clean face, goes on depositing its own metal", "650 °C": "the cycles deposit an excess of the co-reactant's metal, off the film's composition; the co-reactant by itself, from the clean face, goes on depositing its own metal"}, "°C": [100, 150, 200, 250, 300, 350], "Zr in a cycle": [0, 0, 0, 0, 0, 0], "Al in a cycle": [12000, 170000, 1200000, 4900000, 11000000, 11000000], "Zr from the precursor alone, with no sink for its carbon": [0, 0, 0, 0, 0, 0], "Zr from the precursor alone, if its residues can form solids, and its carbon graphite, with no barrier": [0, 0, 0, 0, 0, 0], "atoms from AlH3(N(CH3)3) alone, in one dose after a long exposure of the clean face": [12000, 170000, 1100000, 270000, 11000000, 11000000], "still_changing_in_the_last_cycle": "50 to 75 °C", "C left in broken ligands by its first dose": [0, 0, 0, 2.6, 4.4, 6.4]}, "r²SCAN+rVV10": {"outcomes": {"50 to 100 °C": "the cycles deposit an excess of the co-reactant's metal, with solid AlN favoured; the co-reactant by itself, from the clean face, goes on depositing its own metal", "125 to 225 °C": "the cycles deposit an excess of the co-reactant's metal, with solid Al4C3 favoured; the co-reactant by itself, from the clean face, goes on depositing its own metal", "250 °C": "the cycles deposit an excess of the co-reactant's metal; the co-reactant by itself, from the clean face, goes on depositing its own metal", "275 °C": "the cycles deposit an excess of the co-reactant's metal, with solid AlN favoured", "300 °C": "the cycles deposit an excess of the co-reactant's metal, with solid AlN favoured; the co-reactant by itself, from the clean face, goes on depositing its own metal", "325 to 400 °C": "the cycles deposit an excess of the co-reactant's metal; the co-reactant by itself, from the clean face, goes on depositing its own metal", "425 to 575 °C": "the equations couldn't be integrated", "600 to 650 °C": "the cycles deposit an excess of the co-reactant's metal, off the film's composition, with solid AlN favoured; the co-reactant by itself, from the clean face, goes on depositing its own metal"}, "°C": [100, 150, 200, 250, 300, 350, 400], "Zr in a cycle": [0, 0, 0, 0, 0, 0, 0], "Al in a cycle": [420, 13000, 150000, 990000, 4100000, 10000000, 11000000], "Zr from the precursor alone, with no sink for its carbon": [0, 0, 0, 0, 0, 0, 0], "Zr from the precursor alone, if its residues can form solids, and its carbon graphite, with no barrier": [0, 0, 0, 0, 0, 0, 0], "atoms from AlH3(N(CH3)3) alone, in one dose after a long exposure of the clean face": [490, 13000, 150000, 700000, 0.59, 9600000, 11000000], "still_changing_in_the_last_cycle": "50 to 100 °C", "C left in broken ligands by its first dose": [0, 0, 0, 0, 2.3, 3.3, 5.9]}, "optB88-vdW": {"outcomes": {"50 °C": "the cycles deposit an excess of the co-reactant's metal, with solid AlN favoured; the co-reactant by itself, from the clean face, goes on depositing its own metal", "75 to 200 °C": "the cycles deposit an excess of the co-reactant's metal, with solid Al4C3 favoured; the co-reactant by itself, from the clean face, goes on depositing its own metal", "225 to 250 °C": "the cycles deposit an excess of the co-reactant's metal, with solid AlN favoured; the co-reactant by itself, from the clean face, goes on depositing its own metal", "275 to 300 °C": "the cycles deposit an excess of the co-reactant's metal, with solid AlN favoured", "325 to 450 °C": "the cycles deposit an excess of the co-reactant's metal; the co-reactant by itself, from the clean face, goes on depositing its own metal", "475 °C": "the cycles deposit an excess of the co-reactant's metal, off the film's composition, with solid Al4C3 favoured; the co-reactant by itself, from the clean face, goes on depositing its own metal", "500 to 650 °C": "the cycles deposit an excess of the co-reactant's metal, off the film's composition, with solid AlN favoured; the co-reactant by itself, from the clean face, goes on depositing its own metal"}, "°C": [100, 150, 200, 250, 300, 350, 400], "Zr in a cycle": [0, 0, 0, 0, 0, 0, 0.0052], "Al in a cycle": [570, 10000, 98000, 620000, 2800000, 7600000, 11000000], "Zr from the precursor alone, with no sink for its carbon": [0, 0, 0, 0, 0, 0, 0], "Zr from the precursor alone, if its residues can form solids, and its carbon graphite, with no barrier": [0, 0, 0, 0, 0, 0, 0], "atoms from AlH3(N(CH3)3) alone, in one dose after a long exposure of the clean face": [570, 10000, 98000, 500000, 0, 40000, 10000000], "C left in broken ligands by its first dose": [0, 0, 0.2, 1.9, 3.3, 4.9, 6.6]}, "RPBE": {"outcomes": {"50 to 650 °C": "the cycles deposit an excess of the co-reactant's metal; the co-reactant by itself, from the clean face, goes on depositing its own metal"}, "°C": [100, 150, 200, 250, 300, 350, 400], "Zr in a cycle": [0, 0, 0, 0, 0, 0, 0], "Al in a cycle": [300, 5400, 50000, 300000, 1200000, 3200000, 5900000], "Zr from the precursor alone, with no sink for its carbon": [0, 0, 0, 0, 0, 0, 0], "Zr from the precursor alone, if its residues can form solids, and its carbon graphite, with no barrier": [0, 0, 0, 0, 0, 0, 0], "atoms from AlH3(N(CH3)3) alone, in one dose after a long exposure of the clean face": [300, 5400, 50000, 300000, 1200000, 3200000, 5900000], "C left in broken ligands by its first dose": [0, 0, 0, 0, 0, 0, 0]}, "rev-vdW-DF2, if every adsorbate crowds every other": {"50 °C": "the cycles deposit an excess of the co-reactant's metal; the co-reactant by itself, from the clean face, goes on depositing its own metal", "75 to 200 °C": "the cycles deposit an excess of the co-reactant's metal, with solid Al4C3 favoured; the co-reactant by itself, from the clean face, goes on depositing its own metal", "225 to 250 °C": "the cycles deposit an excess of the co-reactant's metal; the co-reactant by itself, from the clean face, goes on depositing its own metal", "275 °C": "the cycles deposit an excess of the co-reactant's metal, with solid AlN favoured; the co-reactant by itself, from the clean face, goes on depositing its own metal", "300 to 475 °C": "the cycles deposit an excess of the co-reactant's metal; the co-reactant by itself, from the clean face, goes on depositing its own metal", "500 °C": "unlimited growth, off the film's composition, with solid C favoured; the co-reactant by itself, from the clean face, goes on depositing its own metal", "525 to 550 °C": "unlimited growth, off the film's composition, with solid C favoured; the co-reactant by itself, from the clean face, goes on depositing its own metal; the precursor by itself deposits more if its residues can form ZrC", "575 to 650 °C": "unlimited growth, off the film's composition, with solid C favoured; the co-reactant by itself, from the clean face, goes on depositing its own metal"}}, "one_simulated_cycle": {"about": "Cycle 100 of rev-vdW-DF2's simulation at 350 °C, on each nm². Only the largest amounts are given.", "doses": [{"dose": "Zr(N(CH3)2)3Cp", "gases_given_off_less_taken_up": {"H2(g)": 0.15}, "left_after_its_purge": {"Al*": 10, "Zr(Cp)*": 1.6, "Zr(cyclo[CCHCHCHCH])*": 1.1}, "change_in_solids": {"Al(s)": 0.063}}, {"dose": "AlH3(N(CH3)3)", "gases_given_off_less_taken_up": {"H2(g)": 17000000, "AlH3(N(CH3)3)(g)": -11000000, "N(CH3)3(g)": 11000000, "AlH3(g)": 60}, "left_after_its_purge": {"Al*": 10, "Zr(Cp)*": 1.9, "Zr(cyclo[CCHCHCHCH])*": 0.85}, "change_in_solids": {"Al(s)": 11000000}}]}, "simulated_window_up_to_400_°C": {"rev-vdW-DF2": "none", "r²SCAN+rVV10": "none", "optB88-vdW": "none", "RPBE": "none", "agreement": "No functional has one.", "rev-vdW-DF2, if every adsorbate crowds every other": "none"}}